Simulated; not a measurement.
{"formula": "Ca2AuAl", "space_group": "P2_1/m", "property": "optical response and colour of a metal", "method": {"name": "r²SCAN", "program": "dft", "known_error": "In our tests on 21 metals, its reflectance near 633 nm missed the measured one by 4 percentage points in the median, but by 19 to 28 in copper, TiN and AuAl₂, and in an earlier test by 38 in VN."}, "notes": ["The spectrum is that of independent particles, without local fields or spin–orbit coupling. The free electrons' damping isn't calculated, but taken as 0.1 eV. The transitions between bands are smeared by 0.1 eV, and their lifetimes, which would smooth peaks and dips, are left out.", "A reflectance is a flat surface's at normal incidence, and the colour is that of its mirror reflection in daylight. They and ε are means over polarisations. The film is free-standing and has that mean ε, and the sunlight is AM1.5G. The sphere is far smaller than the wavelength, and a value for a range is a mean over photon energy.", "r²SCAN puts the filled d bands of Au too high, so any transitions from them begin too low, in a true metal by some tenths of an eV.", "The lowest plasmon is taken as the first energy at which ε₁ rises through zero with an ε₂ under 2, or under 5 if that zero is sharp. The strongest peak of energy loss can lie far higher. Over 8 eV ε₁ often grazes zero, so the plasmon can be many eV wide, and another zero could have counted. Its energy hasn't been tested against measurement."], "structure": {"cell": {"a": 5.933, "b": 4.336, "c": 8.737, "beta": 106.13}, "sites": [["Ca", "2e", 0.2066, 0.25, 0.4225], ["Ca", "2e", 0.727, 0.25, 0.9319], ["Au", "2e", 0.1631, 0.25, 0.7818], ["Al", "2e", 0.6523, 0.25, 0.2806]], "relaxed_in": "r²SCAN", "starting_structure": "a calculated one from the Alexandria database"}, "values": {"unscreened_plasma_energy_of_free_electrons_eV": 3.92, "least_unscreened_plasma_energy_over_polarisations_eV": 2.3, "polarisation_of_plasmon_and_onset": "in the direction in which the crystal conducts best", "lowest_plasmon_eV": 10.03, "interband_onset_eV": null, "reflectance_percent": {"450 nm": 54, "550 nm": 62, "633 nm": 70, "650 nm": 71}, "permittivity_at_633_nm": {"ε1": -8.9, "ε2": 8.6}, "interband_ε2": {"0.5 eV": 96, "0.75 eV": 44, "1 eV": 24, "1.25 eV": 16, "1.5 eV": 14, "2 eV": 8.0, "3 eV": 4.4, "5 eV": 4.2}, "plasmonic_quality_−ε1/ε2_at_633_nm": 1.0, "colour_CIELAB": {"L*": 83, "a*": 4, "b*": 9, "C*": 9}, "sunlight_absorbed_by_an_opaque_piece_percent": 31, "daylight_through_a_10_nm_film_percent": 48, "width_of_hyperbolic_range_eV": 0.0, "absorption_of_a_small_sphere_in_water_um2_per_um3": {"400 to 700 nm": 40, "700 to 1350 nm": 5.0}, "mean_interband_ε2_from_800_to_2500_nm": 33}, "ground_state": {"method": "r²SCAN", "program": "dft", "energy_above_hull_meV_per_atom": 61, "magnetic_order": "none"}, "notes_on_the_results": {"notes": ["The free electrons' plasma energy is 3.92 eV (5.7 along b, 2.9 at 50° from a and 2.3 at 34° from c). The plasmon is given for light polarised in the direction in which the crystal conducts best. That polarisation's ε₁ first rises through zero at 3.94 eV, but with an ε₂ of 2.2 that is too damped to count as a plasmon. With such a loss a zero counts only if its width is under a fifth of its energy, and this one's width is 0.87 eV. The lowest zero that is sharp, or has little loss, is the plasmon at 10.03 eV.", "Up to 8 eV, the mean ε₂ of the transitions between bands has a local peak of 5.6 at 5.5 eV. For light polarised in the direction in which the crystal conducts best, the ε₂ of the transitions between bands is already over 1 at 0.3 eV, the lowest energy that is looked at, so no onset is given. A clear window, in which it stays under 1 just above the plasmon, is looked for only where the plasmon lies under 5 eV.", "At 633 nm, by axis, ε is −13 + 5.3i along b, −7.8 + 15i at 37° from a and −5.9 + 5.4i at 53° from c. Depending on the polarisation, the reflectance runs from 61 to 83%, a contrast of 21 points by the unrounded values.", "Between 0.5 and 5 eV, a small sphere of it in water absorbs with its most prominent peak at 3.72 eV, where its cross-section for each volume is 90 μm² per μm³ and ε is −3.2 + 2.9i for the polarisation that absorbs most. The sphere's plasmon needs ε₁ near −3.5 and a small ε₂.", "From 3.69 eV to 4.50 eV, ε₁ is negative for one polarisation and positive for another, and that is the widest of several such stretches. But to count as hyperbolic it has to be larger in size than ε₂ in both, and no such range is 0.05 eV wide. Within that stretch it comes nearest at 4.06 eV, where ε is −1.4 + 2.3i at 23° from a and 1.5 + 2.4i at 39° from c."]}, "run_times": {"this_property": ["r²SCAN single point with independent-particle optics (8 atoms, 288 k-points, 144-point k-mesh for the optics, 124 bands, k·p interpolation between the k-points): 2.6 min on 4 vCPUs (Intel Xeon)."]}}